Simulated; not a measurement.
{"formula": "La3BiN", "space_group": "P6_3/mmc", "property": "plasma frequency and Fermi velocity", "method": {"name": "r²SCAN+rVV10", "program": "The DFT code and BoltzTraP2 26.3.1", "known_error": "In our tests on 28 metals, its plasma frequencies missed the measured ones by 13% in the median and were mostly too high, most of all in the magnets Fe and FeSn, at 1.7 and 2.6 times the measured."}, "notes": ["BoltzTraP2 interpolated the bands from 1120 irreducible k-points. The sums over the Fermi surface are at 300 K, without spin–orbit coupling. The plasma frequency is Drude's, unscreened. All electrons are taken to have one mean free path λ, which isn't calculated. Correlations that make electrons heavier are left out.", "These are the figures of the magnetic order that is given, and can change much with that order."], "caution": "The crystal's structure or ground state is in some doubt; see the notes after the results.", "structure": {"cell": {"a": 7.139, "c": 6.001}, "sites": [["La", "6h", 0.8363, 0.6726, 0.25], ["Bi", "2c", "1/3", "2/3", 0.25], ["N", "2a", 0, 0, 0]], "relaxed_in": "r²SCAN+rVV10", "starting_structure": "a calculated one from the Open Quantum Materials Database"}, "values": {"plasma_frequency_eV": 2.96, "rms_fermi_velocity_1e5_m_per_s": 3.86, "resistivity_times_mean_free_path_1e-16_ohm_m2": 23.7, "lowest_plasma_frequency_eV": 2.89, "highest_plasma_frequency_eV": 3.09, "resistivity_times_mean_free_path_along_best_axis_1e-16_ohm_m2": 20.0, "resistivity_times_mean_free_path_along_worst_axis_1e-16_ohm_m2": 26.1, "spin_polarisation_of_current_percent": -9}, "ground_state": {"method": "r²SCAN+rVV10", "program": "dft", "energy_above_hull_meV_per_atom": 19, "magnetic_order": "ferromagnetic", "kind_of_order_is_decided_in_this_method": false}, "notes_on_the_results": {"notes": ["The plasma frequency is 2.89 eV in the ab plane and 3.09 along c, with a root mean square of 2.96.", "The resistivity times λ is 26.1 × 10⁻¹⁶ Ω m² in the ab plane and 20.0 along c, with a harmonic mean of 23.7.", "The mean plasma frequency is 2.00 eV for the majority spin and 2.18 eV for the minority spin, which add in squares. In these sums the two spins have 0.20 and 0.40 states per eV and atom, with root-mean-square velocities of 4.52 and 3.48 × 10⁵ m/s. With one relaxation time, the current's spin polarisation is 9%, in favour of the minority spin.", "The remaining notes are on the crystal's structure and ground state.", "The magnetic order is undecided, since a rougher run with opposed spins, which are slight within the atomic spheres, ended near or below parallel spins and wasn't followed up. DFT often gives a metal weak moments that the real one lacks, so this one's may not be real."]}, "run_times": {"this_property": ["r²SCAN+rVV10 single point with band energies, 10 runs (10 atoms, 392 k-points, spin-polarised): from 18 s (bands at 40 k-points) to 59 s (bands at 320 k-points) on 16 vCPUs (AMD EPYC), summing to 7.2 min.", "BoltzTraP2, band interpolation and Boltzmann transport, 5 runs (10 atoms): from 5 s (16 bands, 40 irreducible k-points) to 22 s (18 bands, 1,120 irreducible k-points) on 4 vCPUs (AMD EPYC), summing to 47 s.", "Together these used 2.0 vCPU-hours."]}}